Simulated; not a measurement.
{"formula": "CuGaCOCl4", "space_group": "P-1", "property": "refractive index and optical absorption", "method": {"name": "r²SCAN+rVV10 by independent particles, moved to HSE06's gap, without excitons, local fields, phonons or spin–orbit coupling", "program": "dft", "known_error": "In our tests on 54 crystals with direct gaps over 1.2 eV, it missed the refractive index measured below the gap by 3% on average, while Abbe numbers were about a quarter too high, and absorption near the edge was often only half the measured."}, "notes": ["Local fields would lower the index and the absorption most for light polarised perpendicular to its chains.", "The remaining notes are on the crystal's structure and ground state.", "r²SCAN binds monovalent Cu in halides too weakly against divalent Cu and the metal, by 0.3 to 0.5 eV for each Cu atom in our tests against measurement. So it makes the real CuCl, CuBr and CuI unstable, and halides with less Cu too stable.", "r²SCAN+rVV10 puts Cu's and Ag's filled d levels too high, so such a compound's gap is typically 1 to 2 eV too narrow, and can close."], "caution": "The crystal's structure or ground state is in some doubt; see the notes after the results.", "values": {"refractive_index_at_long_wavelengths": 1.73, "electronic_permittivity": 2.98, "refractive_index_at_589_nm": 1.76, "refractive_index_at_589_nm_by_polarisation": {"at 32° from a": 1.71, "at 36° from c": 1.72, "at 6° from b": 1.84}, "birefringence_at_long_wavelengths": 0.115, "birefringence_at_589_nm": 0.126, "abbe_number": 36, "onset_of_direct_absorption_at_1_per_μm_eV": 5.16, "onset_above_band_gap_eV": 0.05, "onset_of_direct_absorption_at_10_per_μm_eV": 5.38, "direct_absorption_at_589_nm_per_μm": 0, "efficiency_of_an_ideal_solar_cell_0.5_μm_thick_by_direct_absorption_percent": 0.0}, "structure": {"cell": {"a": 6.909, "b": 6.66, "c": 8.466, "alpha": 69.74, "beta": 84.82, "gamma": 86.34}, "sites": [["Cu", "2i", 0.2426, 0.0258, 0.2264], ["Ga", "2i", 0.2497, 0.2183, 0.761], ["C", "2i", 0.2639, 0.2937, 0.2271], ["O", "2i", 0.2852, 0.4559, 0.237], ["Cl", "2i", 0.017, 0.1828, 0.6112], ["Cl", "2i", 0.2118, 0.5053, 0.8215], ["Cl", "2i", 0.2561, 0.9245, 0.9883], ["Cl", "2i", 0.4794, 0.7903, 0.3949]], "relaxed_in": "r²SCAN+rVV10", "starting_structure": "a calculated one from the Materials Cloud three-dimensional crystals database, as copied in the data set Massive Atomic Diversity"}, "ground_state": {"method": "r²SCAN+rVV10", "program": "dft", "energy_above_hull_meV_per_atom": 75, "magnetic_order": "none"}, "notes_on_the_results": {"notes": ["Every transition is moved up by 1.36 eV, which makes the least direct gap 5.13 eV, as in HSE06. That is also its band gap, to within 0.02 eV.", "The transition across r²SCAN+rVV10's least direct gap, at Γ, is weak: its Kane energy 2|p|²/m is 0.11 eV, as a mean over polarisations. The first transition at that point whose mean Kane energy is 1 eV or more lies 1.25 eV higher.", "Some polarisation reaches 1 per μm at 5.13 eV, and at 5.28 eV all of them do, a spread of 0.16 eV. The first polarisation lies at 53° from b and the last at 35° from c, 83° apart.", "Up to 12 eV, the mean ε₂, smoothed, has peaks of 1.8 at 5.6 eV, 2.9 at 6.4 eV and 4.9 at 11.4 eV.", "The onsets share the error of HSE06's gap. In our tests on crystals other than halides to which it gave 4 to 6 eV, HSE06 missed 14 measured band gaps by 0.4 eV on average, nearly always too narrow, and 28 edges of absorption by as much, either way.", "The remaining notes are on the crystal's structure and ground state.", "The crystal's relaxation moved far from the starting structure."]}, "run_times": {"this_property": ["HSE06 single point with band energies (16 atoms, 18 k-points, bands at 8 k-points): 32 s on 16 vCPUs (AMD EPYC).", "r²SCAN+rVV10 single point with independent-particle optics, 2 runs (16 atoms, 48 k-points): 18 s (1 k-point for the optics, 35 empty bands) and 4.6 min (68 empty bands) on 16 vCPUs (AMD EPYC).", "Together these used 87 vCPU-minutes."]}}